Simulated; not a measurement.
{"formula": "La2Rh3Si", "space_group": "R-3m", "property": "optical response and colour of a metal", "method": {"name": "r²SCAN", "program": "dft", "known_error": "In our tests on 21 metals, its reflectance near 633 nm missed the measured one by 4 percentage points in the median, but by 19 to 28 in copper, TiN and AuAl₂, and in an earlier test by 38 in VN."}, "notes": ["The spectrum is that of independent particles, without local fields or spin–orbit coupling. The free electrons' damping isn't calculated, but taken as 0.1 eV. The transitions between bands are smeared by 0.1 eV, and their lifetimes, which would smooth peaks and dips, are left out.", "A reflectance is a flat surface's at normal incidence, and the colour is that of its mirror reflection in daylight. They and ε are means over polarisations. The film is free-standing and has that mean ε, and the sunlight is AM1.5G. The sphere is far smaller than the wavelength, and a value for a range is a mean over photon energy.", "r²SCAN misplaces the f levels of La, so the transitions from or to them are unreliable.", "The lowest plasmon is taken as the first energy at which ε₁ rises through zero with an ε₂ under 2, or under 5 if that zero is sharp. The strongest peak of energy loss can lie far higher. Over 8 eV ε₁ often grazes zero, so the plasmon can be many eV wide, and another zero could have counted. Its energy hasn't been tested against measurement."], "structure": {"cell": {"a": 5.705, "c": 11.83}, "sites": [["La", "6c", 0, 0, 0.3678], ["Rh", "9d", 0.5, 0, 0.5], ["Si", "3a", 0, 0, 0]], "relaxed_in": "r²SCAN", "starting_structure": "a calculated one from the Alexandria database"}, "values": {"unscreened_plasma_energy_of_free_electrons_eV": 4.47, "least_unscreened_plasma_energy_over_polarisations_eV": 4.0, "polarisation_of_plasmon_and_onset": "along c", "lowest_plasmon_eV": 13.2, "interband_onset_eV": null, "reflectance_percent": {"450 nm": 50, "550 nm": 52, "633 nm": 54, "650 nm": 54}, "permittivity_at_633_nm": {"ε1": 1.9, "ε2": 22}, "interband_ε2": {"0.5 eV": 39, "0.75 eV": 35, "1 eV": 38, "1.25 eV": 30, "1.5 eV": 26, "2 eV": 22, "3 eV": 16, "5 eV": 10}, "colour_CIELAB": {"L*": 77, "a*": 0, "b*": 3, "C*": 3}, "sunlight_absorbed_by_an_opaque_piece_percent": 43, "daylight_through_a_10_nm_film_percent": 23, "width_of_hyperbolic_range_eV": 0.0, "absorption_of_a_small_sphere_in_water_um2_per_um3": {"400 to 700 nm": 14, "700 to 1350 nm": 5.0}, "mean_interband_ε2_from_800_to_2500_nm": 33}, "ground_state": {"method": "r²SCAN", "program": "dft", "energy_above_hull_meV_per_atom": 62, "magnetic_order": "none"}, "notes_on_the_results": {"notes": ["The free electrons' plasma energy is 4.47 eV (4.0 across c and 5.3 along c). The plasmon is given for light polarised along c, where the crystal conducts best. That polarisation's ε₁ first rises through zero at 0.87 eV, but with an ε₂ of 44 that is too damped to count as a plasmon. The lowest zero that is sharp, or has little loss, is the plasmon at 13.20 eV.", "Up to 8 eV, the mean ε₂ of the transitions between bands has a local peak of 40 at 0.5 eV. For light polarised along c, the ε₂ of the transitions between bands is already over 1 at 0.3 eV, the lowest energy that is looked at, so no onset is given. A clear window, in which it stays under 1 just above the plasmon, is looked for only where the plasmon lies under 5 eV.", "At 633 nm, depending on the polarisation, it reflects 55% across c and 51% along c, a contrast of 4 points.", "The absorption of a small sphere of it in water has no strong, clear peak between 0.5 and 5 eV, but rises to 51 μm² per μm³ by 5 eV. The sphere's plasmon needs ε₁ near −3.5 and a small ε₂.", "From 1.01 eV to 1.74 eV, ε₁ is negative for one polarisation and positive for another, and that is the widest of several such stretches. But to count as hyperbolic it has to be larger in size than ε₂ in both, and no such range is 0.05 eV wide. Within that stretch it comes nearest at 1.40 eV, where ε is 5.9 + 27i across c and −10 + 29i along c."]}, "run_times": {"this_property": ["r²SCAN single point with independent-particle optics (6 atoms, 676 k-points, 338-point k-mesh for the optics, 112 bands, k·p interpolation between the k-points): 81 s on 4 vCPUs (AMD EPYC)."]}}